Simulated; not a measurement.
{"formula": "CaMnCl4", "space_group": "P2/m", "property": "one free layer's structure and bands, and the energy to peel it off the crystal", "method": {"name": "r²SCAN+U+rVV10 (U = 1.7 eV on Mn), with HSE06 for the gap that is marked so", "program": "dft", "known_error": "Layers with moments or a Hubbard U are all but untested against measurement, and in our tests of r²SCAN+rVV10 on others its exfoliation energies lay within the wide scatter of measurements for three crystals and 35% under the one measurement for a fourth, the gaps of 11 monolayers were on average a fifth narrower than tunnelling spectra give on a substrate (which itself narrows them), and the ionisation energies of three dichalcogenides were within 0.15 eV of the usual values on a substrate, so that with the narrow gaps their affinities came out 0.4 to 0.6 eV too large, while wide-gap BN's ionisation energy was 1.5 eV too small. Those tests were all without HSE06."}, "notes": ["The gap is called direct or indirect in the zone of the layer's magnetic cell.", "X lies along the layer's a, and Y along its b.", "The layer's gap and levels depend on the Hubbard U, and on the program: in our tests on three such layers, two programs' gaps differed by 0.03 to 0.5 eV.", "The layer's values leave out spin–orbit coupling.", "The free layer keeps the order of spins that it has within the crystal, and no other was tried.", "The shortest contact between the crystal's layers is Cl–Cl.", "The layer was relaxed with about 14 Å of vacuum between its images, keeping its symmetry, and wasn't tested for distortions or unstable vibrations. Its cell is converged to about 0.3% by its stress, with any steps made between relaxations in fixed cells.", "The space group and the ground state are the bulk crystal's, as are the sizes of the errors in the later notes, though their warnings about the method hold for the layer too.", "The remaining notes are on the crystal's structure and ground state.", "In our tests on five chlorides and bromides, the gap in r²SCAN with a U was up to 1.5 eV too narrow.", "r²SCAN+U+rVV10 can choose the wrong magnetic order, or give one to a crystal that really has none."], "caution": "Some of these results are doubtful; see the notes after them.", "structure": {"free_layer": {"layer_group_in_its_standard_setting": "p2/m11", "cell": {"a": 3.864, "b": 13.433, "gamma": 90.0}, "columns": ["element", "x", "y", "height_Å", "moment_within_its_sphere_μB"], "atoms": [["Ca", 0.0, 0.0, 0.0, 0.0], ["Ca", 0.0, 0.5, 0.0, 0.0], ["Mn", 0.5, 0.25, 0.0, 4.51], ["Mn", 0.5, 0.75, 0.0, -4.51], ["Cl", 0.5, 0.4069, -1.427, 0.03], ["Cl", 0.5, 0.9069, -1.427, -0.03], ["Cl", 0.0, 0.175, -1.39, 0.05], ["Cl", 0.0, 0.6751, -1.39, -0.05], ["Cl", 0.0, 0.325, 1.39, 0.05], ["Cl", 0.0, 0.8249, 1.39, -0.05], ["Cl", 0.5, 0.0931, 1.427, 0.03], ["Cl", 0.5, 0.5931, 1.427, -0.03]], "relaxed_in": "r²SCAN+U+rVV10 (U = 1.7 eV on Mn)"}, "bulk_crystal": {"cell": {"a": 5.808, "b": 3.864, "c": 6.716, "beta": 90.28}, "sites": [["Ca", "1a", 0, 0, 0], ["Mn", "1f", 0, 0.5, 0.5], ["Cl", "2m", 0.2374, 0, 0.3507], ["Cl", "2n", 0.2468, 0.5, 0.8156]], "relaxed_in": "r²SCAN+U+rVV10 (U = 1.7 eV on Mn)", "starting_structure": "a calculated one from the Alexandria database"}}, "values": {"exfoliation_energy_meV_per_Å2": 10.7, "exfoliation_energy_meV_per_atom": 46, "exfoliation_energy_from_a_better_stacking_meV_per_Å2": 11.3, "layer_band_gap_eV": 4.41, "layer_gap_is_direct": null, "layer_least_direct_gap_eV": 4.41, "layer_least_direct_gap_at": "Γ", "layer_band_gap_hse06_eV": 5.21, "layer_ionisation_energy_eV": 7.51, "layer_electron_affinity_eV": 3.1, "layer_magnetic_order": "antiferromagnetic", "layer_thickness_between_outermost_nuclei_Å": 2.85, "layer_strain_when_freed_percent": 0.0, "layer_spacing_in_the_crystal_Å": 5.81, "shortest_contact_between_layers_Å": 3.64}, "ground_state": {"method": "r²SCAN+U+rVV10", "program": "dft", "energy_above_hull_meV_per_atom": 33, "magnetic_order": "antiferromagnetic", "kind_of_order_is_decided_in_this_method": false}, "notes_on_the_results": {"notes": ["By an estimate from runs of rigid layers, the crystal would gain 0.6 meV/Å² by sliding its layers to another stacking.", "The layer's gap comes out indirect, with its valence top at Y and its conduction bottom at Γ, but by under 0.1 eV, too little for the method to settle.", "In HSE06, by the DFT code, at the same positions and without spin–orbit coupling, the layer's gap is 5.21 eV. The crystal's gap in HSE06 is 5.14 eV.", "The cell given is the layer's magnetic one, with 2 times the area of its chemical cell.", "The remaining notes are on the crystal's structure and ground state.", "The magnetic order is undecided, since the lowest states are too close to rank with confidence.", "The gap depends on the order: in r²SCAN+U+rVV10 and on the same k-points, another state, with a net moment of 5.0 μB per formula unit, has a gap that is 0.11 eV narrower."]}, "run_times": {"this_property": ["r²SCAN+U+rVV10 single point, 9 runs (12 atoms, 60 k-points, spin-polarised): 5 to 16 s each on 16 vCPUs, summing to 1.7 min.", "r²SCAN+U+rVV10 single point, 2 runs (12 atoms, 12 k-points, spin-polarised, cell with vacuum): 31 to 32 s each on 4 vCPUs (Intel Xeon).", "r²SCAN+U+rVV10 relaxation in a fixed cell, 3 runs (12 atoms, 12 k-points, spin-polarised, cell with vacuum): from 21 s (3 steps) to 34 s (4 steps) on 16 vCPUs (Intel Xeon), summing to 89 s.", "r²SCAN+U+rVV10 single point with band energies, 2 runs (12 atoms, 12 k-points, spin-polarised, cell with vacuum): 21 s (bands at 46 k-points) and 33 s (bands at 39 k-points) on 16 vCPUs.", "HSE06 single point with band energies (12 atoms, 10 k-points, bands at 5 k-points, spin-polarised, cell with vacuum): 48 s on 32 vCPUs (Intel Xeon).", "HSE06 single point with band energies (12 atoms, 30 k-points, bands at 4 k-points, spin-polarised): 14 s on 16 vCPUs (AMD EPYC).", "Together these used 99 vCPU-minutes."]}}